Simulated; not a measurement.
{"material": "amorphous SiO₂/largely crystalline HfO₂ with an oxide layer of 75% Zr and 25% Hg", "family": "dipole layers between amorphous silica and largely crystalline hafnia", "design": {"dopant": "Zr", "codopant": "Hg", "share": 25}, "added_cations_1e14_per_cm2": {"Hg": 1.81, "Zr": 5.44}, "method": "Learned potentials made this structure. NEP89 quenched the two films, and PET-MAD relaxed them, and then, with every mass set to 25 u, melted the middle of the stack at 5000 K, held it at 3200 K for 4.5 ps, cooled it to 1400 K in 9 ps and then to 100 K, and relaxed it. r²SCAN at 500 eV (PAW, Γ point, dipole correction) then relaxed it for up to 12 steps, towards 0.12 eV/Å. Atoms tagged 0 stayed where the potentials put them, and those tagged 2 moved as one body. The undoped stacks' and crystalline oxides' values were calculated beforehand in the DFT code, with the same PAW files. A threshold shift is the vacuum step of a blank, which is the same stack with a layer of HfO₂, less this stack's.", "check_against_measurements": "This method missed its check: for six elements, differences between mean shifts were 0.32 V off, where 0.25 was allowed and predicting no change gives 0.44. That supports a large change's direction, and not its size. The other quantities are unchecked. No measured shift was compared for Hg. No measured shift was compared for Zr.", "limits": "There is no silicon channel, gate metal or fixed charge, and the layer was put at the interface by hand. The potentials have no explicit long-range electrostatics. PET-MAD's energies favour large dipoles more than r²SCAN's do, so it probably exaggerates differences between layers. The slab's free faces can set its gap. The melt's height is fixed by an assumed volume for each oxide, which the added thickness mostly repeats.", "note": "This is one small glass. Its step scatters from glass to glass by 0.6 to 1.2 V, depending on the layer, so only the mean of many is a prediction. A state's shares are as the DFT code divides it among the atoms, and another division would give other shares.", "zero_of_the_shifts": "The blank only adds HfO₂ to HfO₂, which should shift nothing, yet its vacuum step lies 0.26 ± 0.05 V from that of the stack with no layer, for an unknown cause. So the zero of these shifts is unsure by about that much, and those from the blank were mostly more negative than the measured ones.", "threshold_shift_of_all_cells_V": {"mean": -0.465, "standard_error": 0.078, "cells": 104, "mean_from_the_stack_with_no_layer": -0.166}, "r2SCAN": {"vacuum_step_hafnia_less_silica_eV": 0.225, "slab_gap_eV": 1.512, "highest_filled_state_shares": {"O": 0.95, "Si": 0.0, "Hf": 0.05, "Hg": 0.0, "Zr": 0.0}, "lowest_empty_state_shares": {"O": 0.48, "Si": 0.02, "Hf": 0.05, "Hg": 0.44, "Zr": 0.01}, "threshold_shift_V": -0.993, "largest_force_left_eV_per_angstrom": 0.746, "dopants": {"Hg": {"effective_coordination_number": 3.48, "oxygen_bond_angstrom": 2.197, "share_of_its_oxygens_on_Si": 0.29, "share_of_its_oxygens_on_Hf": 0.71}, "Zr": {"effective_coordination_number": 4.71, "oxygen_bond_angstrom": 2.041, "share_of_its_oxygens_on_Si": 0.35, "share_of_its_oxygens_on_Hf": 0.65}}, "Si_O_Si_bridges": 42, "oxygens_on_one_Si": 12, "O_O_bonds": 0}, "structure_from_the_learned_potentials": {"cell_angstrom": [10.5, 10.5, 29.0], "elements": "O Si Si O O Si Si O O Si O O O O O O Si Si O O O O O Si O O O O O Si O O Si Si Si O O O O O Si O Si O O Si O Si O O O O O O Si Si Si O Si O Si O O O O O Si Si Si O O O O O Hf O O O O O Hf O Hf O Hf O O O O Hf O O O O O Hf O Hf Hf O Hf O O Hf Hf O O O O Hf O O Hf O O Hf Hf O Hf Hf O Hf Hf O O O Hf O O O O Hf O Hf O O Hf Hf O O O O O O O O Hg O O O O O Zr Zr O Zr O Hg O O O Zr O Zr O Zr", "tags": "1000100101101101111100110000111110100111001011001001100111001011001001112222122121212212112222211222212112121122122112121111112121122112221111111111111111111111111111", "positions_angstrom": [[0.594, 4.318, 10.171], [0.858, 0.258, 6.516], [0.683, 7.931, 6.168], [0.767, 7.976, 7.798], [9.228, 5.547, 11.612], [5.648, 7.048, 6.423], [1.409, 3.101, 6.581], [4.024, 6.251, 12.59], [6.904, 7.275, 5.37], [2.613, 2.025, 12.565], [2.971, 0.424, 12.267], [8.52, 2.298, 8.044], [3.946, 2.824, 13.056], [6.316, 9.976, 11.86], [2.857, 6.079, 7.888], [4.407, 8.46, 11.014], [3.406, 7.33, 11.63], [1.084, 8.935, 16.846], [3.894, 7.901, 16.249], [2.024, 9.273, 10.109], [10.346, 3.455, 6.323], [1.143, 9.414, 5.634], [10.35, 3.452, 12.614], [9.658, 9.669, 11.327], [4.306, 6.373, 5.767], [8.108, 4.556, 6.822], [7.948, 8.412, 7.455], [8.141, 2.042, 5.57], [8.715, 0.466, 11.407], [7.76, 2.677, 9.451], [8.827, 4.428, 19.969], [2.584, 6.66, 10.409], [5.967, 8.755, 10.902], [8.178, 8.204, 5.834], [7.157, 0.842, 11.57], [1.36, 10.481, 8.039], [1.685, 6.778, 5.64], [2.051, 2.404, 11.044], [6.395, 9.296, 9.445], [2.503, 8.396, 12.564], [8.206, 0.493, 6.124], [6.148, 6.028, 7.571], [9.873, 4.143, 11.249], [6.993, 0.261, 7.219], [9.277, 1.879, 14.57], [2.025, 9.742, 11.674], [1.627, 2.932, 8.168], [8.802, 3.104, 6.647], [10.011, 9.304, 9.752], [5.395, 8.51, 7.152], [6.852, 3.969, 9.073], [8.852, 3.126, 10.526], [5.01, 6.125, 9.735], [9.749, 0.4, 6.638], [2.838, 5.842, 6.294], [1.856, 3.399, 9.75], [6.482, 5.954, 10.462], [6.717, 7.37, 11.295], [6.639, 9.308, 7.887], [1.596, 1.596, 5.948], [10.489, 2.84, 14.103], [2.412, 4.269, 6.008], [5.136, 5.561, 17.545], [6.817, 1.56, 10.132], [9.667, 7.594, 5.645], [8.064, 9.692, 5.129], [3.469, 5.772, 9.37], [0.899, 9.18, 8.889], [7.376, 5.182, 8.139], [7.769, 6.126, 9.405], [1.521, 2.087, 13.884], [3.255, 4.21, 9.687], [4.703, 6.527, 22.059], [4.373, 8.276, 23.87], [3.224, 10.027, 23.444], [7.181, 4.777, 23.824], [0.881, 4.934, 20.309], [9.626, 8.28, 23.867], [7.224, 10.03, 21.865], [0.154, 6.016, 18.155], [0.56, 1.277, 22.338], [1.962, 5.625, 15.972], [5.817, 4.776, 22.346], [0.431, 7.775, 20.203], [3.227, 3.026, 23.442], [1.929, 4.782, 23.82], [5.638, 8.34, 14.529], [7.23, 6.521, 21.863], [3.926, 7.311, 19.362], [4.221, 8.77, 17.993], [4.7, 3.027, 22.051], [4.699, 10.029, 22.06], [9.951, 6.53, 22.054], [1.928, 1.277, 23.81], [9.625, 4.782, 23.871], [9.941, 1.108, 18.616], [0.531, 10.433, 17.26], [8.48, 6.527, 23.447], [5.815, 1.279, 22.349], [9.623, 1.273, 23.866], [8.478, 3.028, 23.452], [10.459, 7.92, 16.373], [1.975, 3.031, 21.858], [4.9, 1.641, 18.291], [3.513, 4.67, 16.752], [7.23, 3.027, 21.866], [3.613, 2.426, 19.489], [9.951, 3.031, 22.062], [8.928, 2.589, 17.728], [1.952, 6.643, 19.452], [9.944, 10.027, 22.049], [7.184, 8.276, 23.816], [7.448, 3.115, 19.758], [1.975, 10.024, 21.857], [1.979, 6.526, 21.858], [5.984, 6.511, 19.274], [5.968, 6.57, 15.84], [4.369, 1.281, 23.87], [7.136, 10.165, 19.766], [3.227, 6.526, 23.445], [6.028, 4.729, 20.208], [2.267, 1.076, 16.4], [9.514, 6.241, 19.778], [6.064, 7.84, 17.487], [3.368, 0.199, 17.726], [6.685, 1.344, 15.932], [0.566, 4.781, 22.343], [7.617, 5.247, 16.332], [1.932, 8.279, 23.814], [5.96, 1.396, 20.162], [0.643, 1.521, 20.154], [8.478, 10.026, 23.446], [7.181, 1.281, 23.825], [0.059, 5.818, 16.101], [7.922, 6.886, 18.897], [4.371, 4.773, 23.865], [0.564, 8.28, 22.339], [5.813, 8.278, 22.346], [6.365, 3.03, 17.963], [8.445, 1.358, 20.022], [6.767, 6.072, 13.897], [6.123, 8.388, 20.235], [2.032, 8.301, 18.021], [8.755, 9.882, 18.626], [2.676, 4.881, 18.57], [5.708, 10.253, 18.298], [8.179, 8.55, 16.906], [9.693, 6.481, 14.384], [3.97, 0.38, 14.91], [1.281, 2.306, 17.718], [9.027, 8.496, 12.184], [0.53, 10.155, 12.058], [8.475, 6.738, 12.978], [1.832, 3.145, 19.59], [1.951, 9.548, 15.576], [5.517, 1.664, 14.423], [6.155, 3.528, 14.694], [8.657, 10.365, 15.09], [6.377, 4.805, 11.561], [10.431, 3.935, 15.28], [3.774, 2.613, 16.541], [3.806, 8.891, 14.558], [4.472, 5.455, 15.071], [7.666, 3.238, 16.3], [6.761, 1.685, 12.849], [5.292, 4.772, 13.287]]}, "structure_after_r2SCAN": {"cell_angstrom": [10.5, 10.5, 29.0], "elements": "O Si Si O O Si Si O O Si O O O O O O Si Si O O O O O Si O O O O O Si O O Si Si Si O O O O O Si O Si O O Si O Si O O O O O O Si Si Si O Si O Si O O O O O Si Si Si O O O O O Hf O O O O O Hf O Hf O Hf O O O O Hf O O O O O Hf O Hf Hf O Hf O O Hf Hf O O O O Hf O O Hf O O Hf Hf O Hf Hf O Hf Hf O O O Hf O O O O Hf O Hf O O Hf Hf O O O O O O O O Hg O O O O O Zr Zr O Zr O Hg O O O Zr O Zr O Zr", "tags": "1000100101101101111100110000111110100111001011001001100111001011001001112222122121212212112222211222212112121122122112121111112121122112221111111111111111111111111111", "positions_angstrom": [[0.687, 4.272, 10.206], [0.858, 0.258, 6.516], [0.683, 7.931, 6.168], [0.767, 7.976, 7.798], [9.337, 5.478, 11.602], [5.648, 7.048, 6.423], [1.409, 3.101, 6.581], [4.172, 6.291, 12.525], [6.904, 7.275, 5.37], [2.786, 2.025, 12.52], [3.089, 0.408, 12.23], [8.52, 2.298, 8.044], [4.114, 2.854, 12.999], [6.354, 10.05, 11.87], [2.857, 6.079, 7.888], [4.464, 8.508, 11.02], [3.473, 7.341, 11.589], [1.431, 8.927, 16.691], [4.277, 7.951, 16.062], [2.063, 9.251, 10.081], [10.346, 3.455, 6.323], [1.143, 9.414, 5.634], [10.376, 3.248, 12.563], [9.733, 9.728, 11.327], [4.306, 6.373, 5.767], [8.108, 4.556, 6.822], [7.948, 8.412, 7.455], [8.141, 2.042, 5.57], [8.766, 0.501, 11.381], [7.767, 2.687, 9.438], [9.283, 4.373, 19.809], [2.625, 6.656, 10.402], [6.025, 8.821, 10.914], [8.178, 8.204, 5.834], [7.222, 0.9, 11.57], [1.36, 10.481, 8.039], [1.685, 6.778, 5.64], [2.204, 2.393, 11.019], [6.419, 9.331, 9.445], [2.563, 8.396, 12.525], [8.206, 0.493, 6.124], [6.148, 6.028, 7.571], [9.948, 4.056, 11.242], [6.993, 0.261, 7.219], [9.661, 1.335, 14.359], [2.1, 9.753, 11.634], [1.627, 2.932, 8.168], [8.802, 3.104, 6.647], [10.032, 9.329, 9.757], [5.395, 8.51, 7.152], [6.852, 3.969, 9.073], [8.889, 3.124, 10.48], [5.042, 6.187, 9.726], [9.749, 0.4, 6.638], [2.838, 5.842, 6.294], [1.942, 3.381, 9.731], [6.524, 6.036, 10.435], [6.791, 7.434, 11.275], [6.639, 9.308, 7.887], [1.596, 1.596, 5.948], [10.582, 2.608, 14.027], [2.412, 4.269, 6.008], [5.435, 5.618, 17.323], [6.831, 1.581, 10.136], [9.667, 7.594, 5.645], [8.064, 9.692, 5.129], [3.509, 5.783, 9.351], [0.899, 9.18, 8.889], [7.376, 5.182, 8.139], [7.804, 6.145, 9.374], [1.728, 2.117, 13.865], [3.329, 4.213, 9.639], [5.183, 6.547, 21.844], [4.852, 8.297, 23.654], [3.704, 10.047, 23.228], [7.661, 4.797, 23.608], [1.294, 4.978, 20.078], [10.106, 8.3, 23.652], [7.704, 10.051, 21.649], [0.351, 6.005, 17.9], [1.04, 1.297, 22.122], [2.084, 5.218, 15.696], [6.297, 4.796, 22.13], [0.821, 7.803, 19.952], [3.707, 3.047, 23.226], [2.409, 4.803, 23.604], [5.901, 8.421, 14.29], [7.71, 6.541, 21.647], [4.332, 7.37, 19.18], [4.618, 8.834, 17.815], [5.18, 3.047, 21.835], [5.178, 10.05, 21.844], [10.431, 6.551, 21.839], [2.408, 1.297, 23.594], [10.105, 4.803, 23.655], [10.397, 1.244, 18.416], [0.944, 10.431, 17.171], [8.96, 6.548, 23.232], [6.295, 1.3, 22.133], [10.103, 1.293, 23.65], [8.958, 3.048, 23.237], [10.75, 7.962, 16.165], [2.455, 3.051, 21.642], [5.362, 1.668, 17.992], [3.79, 4.621, 16.548], [7.71, 3.048, 21.65], [4.093, 2.592, 19.11], [10.431, 3.051, 21.846], [9.246, 2.647, 17.587], [2.381, 6.696, 19.327], [10.424, 10.048, 21.834], [7.664, 8.297, 23.6], [7.891, 3.094, 19.573], [2.455, 10.044, 21.641], [2.459, 6.547, 21.642], [6.301, 6.488, 19.088], [6.109, 6.72, 15.638], [4.849, 1.302, 23.654], [7.51, 10.186, 19.539], [3.707, 6.546, 23.23], [6.485, 4.732, 19.987], [2.602, 1.077, 16.215], [9.906, 6.199, 19.652], [6.53, 7.879, 17.265], [3.75, 0.226, 17.518], [6.886, 1.382, 15.91], [1.046, 4.802, 22.127], [8.112, 5.43, 16.251], [2.411, 8.299, 23.599], [6.399, 1.394, 19.894], [1.126, 1.582, 19.924], [8.958, 10.047, 23.23], [7.661, 1.302, 23.609], [0.23, 5.647, 15.913], [8.27, 6.878, 18.844], [4.851, 4.793, 23.649], [1.044, 8.301, 22.124], [6.293, 8.299, 22.13], [6.738, 3.166, 17.794], [8.929, 1.264, 19.832], [6.949, 6.08, 13.827], [6.524, 8.432, 19.992], [2.411, 8.262, 17.797], [8.915, 10.122, 17.944], [2.999, 4.987, 18.328], [6.094, 10.262, 18.064], [8.738, 7.942, 16.927], [9.929, 6.474, 14.258], [4.221, 0.397, 14.722], [1.662, 2.376, 17.489], [9.139, 8.536, 12.181], [0.624, 10.225, 12.012], [8.643, 6.752, 12.901], [2.293, 3.201, 19.427], [2.262, 9.528, 15.403], [5.692, 1.772, 14.438], [6.404, 3.656, 14.703], [8.885, 10.701, 15.925], [6.472, 4.856, 11.498], [10.163, 3.735, 15.161], [4.177, 2.592, 16.221], [4.053, 8.941, 14.334], [4.611, 5.552, 14.919], [7.972, 3.496, 16.182], [6.875, 1.803, 12.823], [5.429, 4.781, 13.209]]}, "run_times": ["melt and quench of 2 cells with the learned potential PET-MAD, 64 runs (166 atoms): 2,075 to 6,027 s each on 4 vCPUs (AMD EPYC, Intel Xeon).", "r²SCAN relaxation, 120 runs (166 atoms): 161 to 1,134 s each on 16 vCPUs (AMD EPYC, Intel Xeon).", "HSE06 single point, 3 runs (166 atoms): 475 to 554 s each on 16 vCPUs (AMD EPYC)."]}